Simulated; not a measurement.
{"formula": "CeIn2PuSe4", "space_group": "P2/m", "property": "magnetic ground state among collinear orders", "method": {"name": "r²SCAN+rVV10", "program": "dft", "known_error": "On compounds of Ce, Yb and the actinides in our tests, it told rightly whether a magnet has a net moment or is an antiferromagnet in 29 of 41, and gave moments to 30 of 43 that have no magnetic order."}, "notes": ["The moments are spins alone, and a site's is that within a sphere whose radius is about 0.4 of its atom's shortest bond.", "r²SCAN leaves the 4f electron of trivalent Ce at the Fermi level, which can make an insulator a metal. A partly filled 4f shell has several states in r²SCAN, and a calculation can end in one that is up to 0.1 eV per atom above the lowest.", "A partly filled 5f shell has several states in r²SCAN, and a calculation can end in one that is up to 0.1 eV per atom above the lowest, with another gap and another ranking of the magnetic orders.", "The moments on plutonium are the spins alone, without the orbital moment, which opposes the spin and is usually as large or larger. The real moments on plutonium, and their order, may be quite different, or they may vanish. With five 5f electrons plutonium's real moment is about 1 μB at most, and with six it is zero, so a larger spin here doesn't mean a larger real moment.", "r²SCAN puts the filled 5f levels of plutonium too high and the empty ones too low, so the real gap may be much wider than r²SCAN's. Spin–orbit coupling, which is left out, splits the 5f bands of plutonium, and may change the band gap markedly.", "The moment on Ce is the spin alone, without the orbital moment, which opposes the spin and is usually larger."], "caution": "Some of these results are doubtful; see the notes after them.", "values": {"magnetic_order": "antiferromagnetic", "kind_of_order_is_decided_in_this_method": true, "net_moment_μB_per_formula_unit": 0.0, "site_moments_μB": {"Ce": [1.01, -1.01], "Pu": [4.84, -4.84]}}, "structure": {"cell": {"a": 7.362, "b": 4.278, "c": 7.999, "beta": 108.03}, "sites": [["Ce", "1a", 0, 0, 0], ["In", "1f", 0, 0.5, 0.5], ["In", "1g", 0.5, 0, 0.5], ["Pu", "1e", 0.5, 0.5, 0], ["Se", "2m", 0.2668, 0, 0.7866], ["Se", "2n", 0.2428, 0.5, 0.216]], "relaxed_in": "r²SCAN+rVV10", "starting_structure": "a calculated one from the Alexandria database"}, "ground_state": {"method": "r²SCAN+rVV10", "program": "dft", "energy_above_hull_meV_per_atom": 86}, "notes_on_the_results": {"notes": ["By their coarse meshes of k-points, the list's energies can be several meV off.", "Pu spins are opposed in all of the Pu–Pu pairs at 4.28 Å. Ce spins are opposed in all of the Ce–Ce pairs at 4.28 Å. The spins form alternating (110) layers, 3.7 Å apart.", "This is the lowest state found from seven collinear starts. The list's distances and energies, per Ce or Pu atom, are from rougher runs with fewer k-points, on the structure relaxed from parallel spins. With the two compared states relaxed and with the full k-points, this state lies 4.3 meV per Ce or Pu atom below the state that parallel spins led to. The list leaves out further states, from +0.6 up. In the list, the state at +69 is a metal.", "Its bands and formation energy have no values with spin–orbit coupling, since the run with it ended with other moments than the run without, which may or may not be the coupling's doing.", "The sizes of their spin moments in μB with the coupling, and in brackets without it, are: Ce 1.00 (1.01), Pu 4.66 (4.84)."]}}